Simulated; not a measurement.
{"formula": "NaFeW2O8", "space_group": "P2/c", "property": "refractive index and optical absorption", "method": {"name": "r²SCAN+U by independent particles, moved to HSE06's gap, without excitons, local fields, phonons or spin–orbit coupling", "program": "dft", "known_error": "We have no test on magnets, and in our tests on 54 other crystals with direct gaps over 1.2 eV, it missed the refractive index measured below the gap by 3% on average."}, "notes": ["In a magnet one shift for all transitions is crude, and those within an ion's own shell, which colour many such crystals, are missing. If p, d or f levels of W form a band edge, spin–orbit coupling mixes them, which can brighten a weak or forbidden transition, though not one that parity forbids, and can shrink the spread between polarisations.", "The onsets share the error of HSE06's gap. In our tests on 44 magnetic insulators of 3d metals, HSE06 missed the measured gap, mostly an edge of absorption, by 0.7 eV on average, and was usually too wide.", "The remaining notes are on the crystal's structure and ground state.", "In our tests on oxides, the gap in r²SCAN with a U missed measured ones by 0.5 eV on average, and was about as often too wide as too narrow.", "r²SCAN+U can choose the wrong magnetic order, or give one to a crystal that really has none."], "structure": {"cell": {"a": 9.878, "b": 5.762, "c": 4.961, "beta": 90.47}, "sites": [["Na", "2e", 0, 0.1913, 0.25], ["Fe", "2f", 0.5, 0.1686, 0.25], ["W", "4g", 0.262, 0.3165, 0.7415], ["O", "4g", 0.145, 0.1206, 0.6184], ["O", "4g", 0.17, 0.4113, 0.0496], ["O", "4g", 0.3744, 0.3763, 0.4274], ["O", "4g", 0.3902, 0.1247, 0.908]], "relaxed_in": "r²SCAN+U (U = 2.5 eV on Fe and 3 eV on W)", "starting_structure": "a calculated one from the Materials Project"}, "values": {"refractive_index_at_long_wavelengths": 2.14, "electronic_permittivity": 4.59, "refractive_index_at_589_nm": 2.22, "refractive_index_at_589_nm_by_polarisation": {"along b": 2.16, "at 17° from c": 2.24, "at 17° from a": 2.25}, "birefringence_at_long_wavelengths": 0.077, "birefringence_at_589_nm": 0.093, "abbe_number": 21, "onset_of_direct_absorption_at_1_per_μm_eV": 3.89, "onset_above_band_gap_eV": 0.19, "onset_of_direct_absorption_at_10_per_μm_eV": 4.24, "direct_absorption_at_589_nm_per_μm": 0, "efficiency_of_an_ideal_solar_cell_0.5_μm_thick_by_direct_absorption_percent": 0.2}, "ground_state": {"method": "r²SCAN+U", "program": "dft", "energy_above_hull_meV_per_atom": 0, "magnetic_order": "antiferromagnetic"}, "notes_on_the_results": {"notes": ["Every transition is moved up by 0.99 eV, which makes the least direct gap 3.76 eV, as in HSE06. The band gap in HSE06 is 3.70 eV, and without phonons nothing is absorbed between the two.", "The transition across r²SCAN+U's least direct gap is weak: its Kane energy 2|p|²/m is 0.02 eV, as a mean over polarisations. The first transition at that point whose mean Kane energy is 1 eV or more lies 2.11 eV higher.", "Some polarisation reaches 1 per μm at 3.88 eV, and at 3.96 eV all of them do, a spread of 0.08 eV. The first polarisation lies at 8° from c and the last at 36° from a, 87° apart.", "Up to 11 eV, the mean ε₂, smoothed, has a peak of 6.4 at 6.6 eV."]}, "run_times": {"this_property": ["HSE06 single point with band energies (48 atoms, 18 k-points, bands at 6 k-points, spin-polarised): 1.8 min on 32 vCPUs (AMD EPYC).", "r²SCAN+U single point with independent-particle optics, 2 runs (48 atoms, 64 k-points, spin-polarised): 2.3 min (1 k-point for the optics, 131 empty bands) and 52 min (188 empty bands) on 16 vCPUs (AMD EPYC).", "Together these used 15 vCPU-hours."]}}